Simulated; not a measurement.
{"formula": "RbPdH2F8", "space_group": "P-1", "property": "refractive index and optical absorption", "method": {"name": "r²SCAN by independent particles, moved to HSE06's gap, without excitons, local fields, phonons or spin–orbit coupling", "program": "dft", "known_error": "We have no test on magnets, and in our tests on 54 other crystals with direct gaps over 1.2 eV, it missed the refractive index measured below the gap by 3% on average."}, "notes": ["The onsets share the error of HSE06's gap. In our one test on a magnet of a 4d or 5d metal HSE06's gap was about 2 eV wider than the measured one, and in 44 magnetic insulators of 3d metals it missed by 0.7 eV on average.", "Coordinates of k are in the reciprocal axes of the conventional cell.", "The remaining notes are on the crystal's structure and ground state.", "r²SCAN can choose the wrong magnetic order, or give one to a crystal that really has none."], "caution": "Some of these results are doubtful; see the notes after them.", "structure": {"cell": {"a": 4.836, "b": 5.056, "c": 7.913, "alpha": 94.02, "beta": 99.7, "gamma": 112.72}, "sites": [["Rb", "1a", 0, 0, 0], ["Pd", "1b", 0, 0, 0.5], ["H", "2i", 0.3038, 0.5219, 0.7956], ["F", "2i", 0.228, 0.2381, 0.3591], ["F", "2i", 0.2166, 0.7683, 0.4876], ["F", "2i", 0.2849, 0.2309, 0.7066], ["F", "2i", 0.3264, 0.6668, 0.8877]], "relaxed_in": "r²SCAN", "starting_structure": "a calculated one from the Alexandria database"}, "values": {"refractive_index_at_long_wavelengths": 1.84, "electronic_permittivity": 3.42, "refractive_index_at_589_nm": 0.95, "refractive_index_at_589_nm_by_polarisation": {"at 19° from a": 0.51, "at 42° from b": 0.66, "perpendicular to the ab plane": 1.67}, "birefringence_at_long_wavelengths": 0.47, "birefringence_at_589_nm": 1.163, "abbe_number": null, "onset_of_direct_absorption_at_1_per_μm_eV": 1.76, "onset_above_band_gap_eV": 0.1, "onset_of_direct_absorption_at_10_per_μm_eV": 1.83, "direct_absorption_at_589_nm_per_μm": 19, "efficiency_of_an_ideal_solar_cell_0.5_μm_thick_by_direct_absorption_percent": 21.6}, "ground_state": {"method": "r²SCAN", "program": "dft", "energy_above_hull_meV_per_atom": 31, "magnetic_order": "ferromagnetic", "kind_of_order_is_decided_in_this_method": false}, "notes_on_the_results": {"notes": ["Every transition is moved up by 1.47 eV, which makes the least direct gap 1.74 eV, as in HSE06. The band gap in HSE06 is 1.66 eV, and without phonons nothing is absorbed between the two.", "The transition across r²SCAN's least direct gap, at the zone-boundary point k = (0.5, 0, −0.5), is forbidden or nearly so: its Kane energy 2|p|²/m is under 0.01 eV. No transition at that point up to 3.0 eV higher has a mean Kane energy of 1 eV. But absorption is strong just above that gap, so the transition across the least direct gap doesn't describe the edge.", "Some polarisation reaches 1 per μm at 1.74 eV, but from 2.32 to 2.56 eV none does, and only at 3.16 eV do they all. The first polarisation lies at 8° from a and the last at 52° from c, 67° apart. In between, the strongest absorption falls back to 0.00 per μm, at 2.50 eV.", "Up to 9 eV, the mean ε₂, smoothed by 0.1 eV, has 5 peaks, of which the lowest in energy and the most prominent are 6.3 at 1.9 eV, 2.5 at 3.0 eV, 2.9 at 6.2 eV and 6.0 at 7.5 eV.", "Light of 589 nm lies above the direct gap, so the index there is the real part of a complex one, which we haven't tested and which can change fast with the wavelength. The mean index doesn't rise from 656 nm to 486, where it is 3.03 and 1.87, so it has no Abbe number.", "The mean indices, the absorption, its onsets and the efficiency are from n and k averaged over the three principal polarisations, whose permittivities are the eigenvalues of the complex tensor. The electronic permittivity is the mean of those eigenvalues in the static limit, and so needn't be the mean index squared. At 589 nm the three polarisations have indices of 0.51, 0.66 and 1.67, and coefficients 4πk/λ of 42, 14 and 0.19 per μm. The onsets that are given for single polarisations are for linear ones, which needn't be these. Where the polarisations differ much, a real film or powder can be far from their mean, depending on its grains' size and orientation. For the first polarisation, ε₁ is negative, and a flat face would reflect 66% of the light, so the coefficient says how fast light dies away inside the crystal, and not how much of a beam is absorbed. Strong transitions at lower photon energies push at least one polarisation's ε₁ near or below zero there. Local fields and those transitions' lifetimes would move and weaken that resonance, so the values at this wavelength are only rough.", "Sunlight (AM1.5G) offers 23.8 mA/cm² above the band gap of 1.66 eV, of which a film 500 nm thick on a mirror, with no reflection at its front, absorbs 17.4 by direct transitions. With only the radiative loss of a perfect absorber with that gap, a film's efficiency would be 21.6%. That is as uncertain as the absorption near the edge.", "At photon energies where a polarisation has a negative ε₁ and an ε₂ under 0.05, it reflects light and hardly absorbs it, so its k counts as zero in the absorption, the onsets and the efficiency.", "The shift exceeds the gap that it corrects, so the strength of the absorption near the edge is uncertain. Where that absorption is strong, the index is uncertain too, even at long wavelengths. In a magnet one shift for all transitions is crude, and those within an ion's own shell, which colour many such crystals, are missing. Local fields would lower the index and the absorption most for light polarised perpendicular to its layers. In our tests on four layered semiconductors, that index less the one within the layers was 0.2 to 0.6 too high, so a large birefringence may be half the real one, and a small one many times too small or of the wrong sign.", "The remaining notes are on the crystal's structure and ground state.", "The magnetic order is undecided, since the lowest states are too close to rank with confidence.", "Without a U, the gap in r²SCAN of a compound with moments on an open d shell can be several times too narrow."]}, "run_times": {"this_property": ["HSE06 single point with band energies (12 atoms, 48 k-points, bands at 6 k-points, spin-polarised): 42 s on 16 vCPUs (Intel Xeon).", "r²SCAN single point with independent-particle optics (12 atoms, 224 k-points, 86 bands, k·p interpolation between the k-points, spin-polarised): 37 s on 16 vCPUs (AMD EPYC).", "r²SCAN single point with independent-particle optics (12 atoms, 224 k-points, 1 k-point for the optics, 20 empty bands, spin-polarised): 17 s on 16 vCPUs (AMD EPYC).", "Together these used 26 vCPU-minutes."]}}